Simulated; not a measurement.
{"formula": "Ni3(AsO4)2", "space_group": "P-1", "property": "refractive index and optical absorption", "method": {"name": "r²SCAN+U by independent particles, moved to HSE06's gap, without excitons, local fields, phonons or spin–orbit coupling", "program": "dft", "known_error": "We have no test on magnets, and in our tests on 54 other crystals with direct gaps over 1.2 eV, it missed the refractive index measured below the gap by 3% on average."}, "notes": ["In a magnet one shift for all transitions is crude, and those within an ion's own shell, which colour many such crystals, are missing.", "The onsets share the error of HSE06's gap. In our tests on 44 magnetic insulators of 3d metals, HSE06 missed the measured gap, mostly an edge of absorption, by 0.7 eV on average, and was usually too wide.", "The remaining notes are on the crystal's structure and ground state.", "In our tests on oxides of divalent Mn or Ni, the gap in r²SCAN with a U was mostly too narrow, by up to 1.8 eV.", "r²SCAN+U can choose the wrong magnetic order, or give one to a crystal that really has none."], "values": {"refractive_index_at_long_wavelengths": 1.94, "electronic_permittivity": 3.75, "refractive_index_at_589_nm": 1.97, "refractive_index_at_589_nm_by_polarisation": {"at 30° from c": 1.93, "at 62° from b": 1.97, "at 25° from a": 2.02}, "birefringence_at_long_wavelengths": 0.091, "birefringence_at_589_nm": 0.092, "abbe_number": 34, "onset_of_direct_absorption_at_1_per_μm_eV": 4.64, "onset_above_band_gap_eV": 0.54, "onset_of_direct_absorption_at_10_per_μm_eV": 4.92, "direct_absorption_at_589_nm_per_μm": 0, "efficiency_of_an_ideal_solar_cell_0.5_μm_thick_by_direct_absorption_percent": 0.0}, "structure": {"cell": {"a": 5.037, "b": 5.186, "c": 6.509, "alpha": 60.9, "beta": 78.53, "gamma": 70.4}, "sites": [["Ni", "1a", 0, 0, 0], ["Ni", "2i", 0.2532, 0.1656, 0.3653], ["As", "2i", 0.3664, 0.375, 0.7745], ["O", "2i", 0.1731, 0.7247, 0.5902], ["O", "2i", 0.2011, 0.2281, 0.0426], ["O", "2i", 0.3185, 0.5993, 0.196], ["O", "2i", 0.3403, 0.1168, 0.6861]], "relaxed_in": "r²SCAN+U (U = 2.4 eV on Ni)", "starting_structure": "a calculated one from the Open Quantum Materials Database"}, "ground_state": {"method": "r²SCAN+U", "program": "dft", "energy_above_hull_meV_per_atom": 59, "magnetic_order": "antiferromagnetic"}, "notes_on_the_results": {"notes": ["Every transition is moved up by 1.10 eV, which makes the least direct gap 4.11 eV, as in HSE06. That is also its band gap, to within 0.02 eV.", "The transition across r²SCAN+U's least direct gap is forbidden or nearly so: its Kane energy 2|p|²/m is under 0.01 eV. The first transition at that point whose mean Kane energy is 1 eV or more lies 0.61 eV higher.", "Direct absorption that is under 1 per μm, but can still matter in a thick piece, begins at the least direct gap of 4.11 eV.", "Some polarisation reaches 1 per μm at 4.56 eV, and at 4.81 eV all of them do, a spread of 0.25 eV. The first polarisation lies at 51° from b and the last at 34° from a, 88° apart.", "Up to 11 eV, the mean ε₂, smoothed by 0.1 eV, has peaks of 3.0 at 5.9 eV and 2.8 at 7.2 eV.", "The remaining notes are on the crystal's structure and ground state.", "The crystal lies 59 meV per atom above another structure of this formula, a measured one (COD 9007685) in space group Cmce."]}, "run_times": {"this_property": ["HSE06 single point with band energies (26 atoms, 24 k-points, bands at 7 k-points, spin-polarised): 89 s on 16 vCPUs (AMD EPYC).", "r²SCAN+U single point with independent-particle optics (26 atoms, 168 k-points, 229 bands, k·p interpolation between the k-points, spin-polarised): 4.3 min on 16 vCPUs (AMD EPYC).", "r²SCAN+U single point with independent-particle optics (26 atoms, 168 k-points, 1 k-point for the optics, 68 empty bands, spin-polarised): 2.4 min on 16 vCPUs (AMD EPYC).", "Together these used 2.2 vCPU-hours."]}}